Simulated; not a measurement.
{"formula": "Ti2Ru3As2", "space_group": "R3m", "property": "point defect", "of": {"defect": "N on As's site", "site": ["As", "3a", 0, 0, 0.2523]}, "method": {"name": "HSE06 supercell at one k-point, with the atoms held where r²SCAN left them after a search in PBEsol, and corrected for its size", "program": "VASP 6.6.1, with our DFT code for the band gap and the permittivities, and pydefect 0.10.1 for the correction"}, "notes": ["An electron that might trap itself beside it wasn't sought. Only the nearest neighbours are listed, so longer bonds may be left out."], "structure": {"cell": {"a": 4.211, "c": 20.565}, "sites": [["Ti", "3a", 0, 0, 0], ["Ti", "3a", 0, 0, 0.4889], ["Ru", "3a", 0, 0, 0.1227], ["Ru", "3a", 0, 0, 0.6173], ["Ru", "3a", 0, 0, 0.8719], ["As", "3a", 0, 0, 0.2523], ["As", "3a", 0, 0, 0.7403]], "relaxed_in": "r²SCAN", "starting_structure": "a calculated one from the Open Quantum Materials Database"}, "values": {"host_band_gap_eV": 0.89}, "ground_state": {"method": "r²SCAN", "program": "our DFT code", "energy_above_hull_meV_per_atom": 29, "magnetic_order": "none"}, "notes_on_the_results": {"notes": ["Charges from +2 to −4 were calculated, in a supercell of 77 atoms whose images lie 11.1 Å apart. There, at one mean-value k-point, away from Γ, VASP relaxed 29 defect structures with PBEsol, and then, with r²SCAN, the best at each charge that the defect held. A relaxation stops, often at its first step in the second functional, once it is predicted to gain under 4 meV more in the first or 8 meV in the second, and that gain is counted. One that runs out of steps may have up to 50 meV left. The size correction (after Kumagai and Oba) uses a static permittivity of 49 to 54 by axis. Of two sites it is on the one that is lowest at a charge of 0, by 0.43 eV in PBEsol. Its other charges were started only there, and on another site its levels may differ.", "VASP then ran HSE06 on two of the defect's structures and on the perfect cell, with the atoms held. Those are the states that were stable in r²SCAN or might become so, and the hybrid hasn't tested any other charge. The valence-band top is the perfect cell's highest level, moved by r²SCAN's step from its k-point to the true top, and the gap of 0.9 eV is HSE06's by our DFT code.", "As the Fermi level rises through the gap, the defect's charge seems to go from 0 to −1, then −2, then −4. (0/−1) isn't settled: at a charge of 0, a further hole may well be held like the one before it, but this method can't show by how much. (−1/−2) isn't settled: at a charge of −1, its hole might trap itself in so polar a crystal, and no distortion that would trap it was calculated. (−2/−4) isn't settled: at a charge of −3, its hole might trap itself in so polar a crystal, and no distortion that would trap it was calculated. Whatever that state's energy, the charges −2 and −4 cross 0.54 eV above the valence-band top and 0.35 eV below the conduction-band bottom. The charge of −2 may not be stable at all, since the state at a charge of −3 may lie lower. It isn't known whether the defect can turn positive.", "Counting from the valence-band top, the study from r²SCAN's energies, in the same gap, has (0/−1) not settled; (−1/−2) not settled; (−2/−4) unsettled at 0.53 eV. Not all of that study's levels are settled.", "At a charge of −2, it has 1 Ti at 1.88 Å and 3 Ru at 2.03 Å, where As had 7 Ru at 2.52 to 2.67 Å and 3 Ti at 2.95 Å (of which 2 Ti are now 3.24 Å away and 4 Ru are now 3.50 to 3.57 Å away), and lies 1.3 Å off the site. At a charge of −4, it has 3 Ti at 1.95 to 2.68 Å and 2 Ru at 2.20 Å, where As had 7 Ru at 2.52 to 2.67 Å and 3 Ti at 2.95 Å (of which 5 Ru are now 2.95 to 3.98 Å away), and lies 1.4 Å off the site, and one Ti atom has moved 0.8 Å towards the defect's site.", "The remaining notes are on the crystal's structure and ground state.", "At its size, the gap in r²SCAN is typically 20 to 40% too narrow, by our tests, and can be under half the real one."], "on_the_method": {"known_error": "This sort of defect wasn't checked systematically, but donors' levels deeper than 0.1 eV were 0.3 eV from measured ones on average, and anion vacancies' 0.5 eV."}}, "run_times": {"this_property": ["Our DFT code, r²SCAN single point (7 atoms, 108 k-points): 7 s on 4 vCPUs (Intel Xeon).", "Our DFT code, HSE06 single point with band energies (7 atoms, 196 k-points, bands at 2 k-points): 60 s on 16 vCPUs (Intel Xeon).", "Our DFT code, r²SCAN single point with band energies (7 atoms, 196 k-points, bands at 4 k-points): 10 s on 4 vCPUs (Intel Xeon).", "Our DFT code, r²SCAN DFPT Γ-point phonons, permittivity and Born charges with their ground state (7 atoms, 392 k-points, further k-points of its own for the field's response): 32 s on 16 vCPUs (AMD EPYC).", "pydefect, finite-size charge corrections, 32 runs: 1 to 4 s each on 4 vCPUs (AMD EPYC), summing to 85 s.", "Its runs, timed or not, include those on the perfect crystal, and the semilocal search for the defect's structures."]}}